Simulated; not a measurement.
{"formula": "C13H10O5", "space_group": "P-1", "property": "band gap", "method": {"name": "HSE06, without phonons or spin–orbit coupling, but for the values that name the coupling", "program": "dft", "known_error": ""}, "notes": ["HSE06's band edges were sought on its k-mesh, at points where the ground state's bands lie at or near their edges, and where its own levels pointed to a narrower gap. So a place that symmetry doesn't fix is usually taken from those bands, and is only rough.", "Coordinates of k are in the reciprocal axes of the conventional cell."], "values": {"band_gap_eV": 3.85, "gap_type": "direct", "valence_top_at": "near k = (0.28, 0.14, −0.04)", "conduction_bottom_at": "near k = (0.28, 0.14, −0.04)", "least_direct_gap_eV": 3.85, "band_gap_with_spin_orbit_eV": 3.85}, "structure": {"cell": {"a": 6.889, "b": 8.534, "c": 9.505, "alpha": 83.28, "beta": 88.21, "gamma": 74.8}, "sites": [["C", "2i", 0.0143, 0.3482, 0.2837], ["C", "2i", 0.0382, 0.2538, 0.4155], ["C", "2i", 0.0904, 0.702, 0.4722], ["C", "2i", 0.1431, 0.5117, 0.7409], ["C", "2i", 0.1811, 0.281, 0.1891], ["C", "2i", 0.2154, 0.1145, 0.4137], ["C", "2i", 0.2425, 0.5583, 0.4947], ["C", "2i", 0.2341, 0.7015, 0.0533], ["C", "2i", 0.2693, 0.4653, 0.6277], ["C", "2i", 0.2906, 0.918, 0.1627], ["C", "2i", 0.3401, 0.1482, 0.2808], ["C", "2i", 0.3673, 0.0442, 0.8226], ["C", "2i", 0.4368, 0.0017, 0.2071], ["H", "2i", 0.0677, 0.7765, 0.3706], ["H", "2i", 0.1634, 0.4404, 0.844], ["H", "2i", 0.1456, 0.6571, 0.1385], ["H", "2i", 0.1335, 0.7888, 0.9777], ["H", "2i", 0.2644, 0.9781, 0.7914], ["H", "2i", 0.3267, 0.6002, 0.0025], ["H", "2i", 0.341, 0.5143, 0.4086], ["H", "2i", 0.3078, 0.148, 0.8813], ["H", "2i", 0.3892, 0.3534, 0.6417], ["H", "2i", 0.4319, 0.8409, 0.6079], ["O", "2i", 0.1093, 0.9749, 0.1745], ["O", "2i", 0.2012, 0.3248, 0.0651], ["O", "2i", 0.2616, -0.0023, 0.5037], ["O", "2i", 0.3732, 0.778, 0.1102], ["O", "2i", 0.4765, 0.233, 0.3221]], "relaxed_in": "r²SCAN+rVV10", "starting_structure": "a measured one from the Crystallography Open Database"}, "ground_state": {"method": "r²SCAN+rVV10", "program": "dft", "energy_above_hull_meV_per_atom": 281, "band_gap_eV": 2.65, "magnetic_order": "none"}, "notes_on_the_results": {"notes": ["The valence bands are as high at Γ, to within 0.01 eV.", "The conduction bands are as low at a point near k = (0.3, 0.13, 0.39), to within 0.01 eV.", "Spin–orbit coupling doesn't change the gap in r²SCAN on this structure, and so is taken not to change HSE06's.", "The remaining notes are on the crystal's structure and ground state.", "Its volume ends 7% smaller than in the measured structure from which it began. The calculation leaves out thermal and zero-point expansion."]}, "run_times": {"this_property": ["HSE06 single point with band energies (56 atoms, 24 k-points, bands at 6 k-points): 40 s on 32 vCPUs (Intel Xeon).", "r²SCAN single point, 2 runs (56 atoms): 10 s (24 k-points) and 20 s (72 k-points) on 16 vCPUs (Intel Xeon).", "r²SCAN single point with band energies, 3 runs (56 atoms, 24 k-points): from 20 s (bands at 53 k-points) to 22 s (bands at 15 k-points) on 16 vCPUs (Intel Xeon), summing to 64 s.", "r²SCAN+SOC single point with band energies (56 atoms, 24 k-points, with a search for the band edges over many further k-points): 51 s on 16 vCPUs (Intel Xeon).", "Together these used 60 vCPU-minutes.", "Of these, the runs added for a study of the band edges with spin–orbit coupling (methods run: r²SCAN, r²SCAN+SOC) used 39 vCPU-minutes.", "A calculation may also rest on runs that weren't added for it."]}}